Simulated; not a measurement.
{"material": "amorphous SiO₂/largely crystalline HfO₂ with an oxide layer of 75% Po and 25% Ga", "family": "dipole layers between amorphous silica and largely crystalline hafnia", "design": {"dopant": "Po", "codopant": "Ga", "share": 25}, "added_cations_1e14_per_cm2": {"Ga": 1.81, "Po": 5.44}, "method": "Learned potentials made this structure. NEP89 quenched the two films, and PET-MAD relaxed them, and then, with every mass set to 25 u, melted the middle of the stack at 5000 K, held it at 3200 K for 4.5 ps, cooled it to 1400 K in 9 ps and then to 100 K, and relaxed it. r²SCAN in our DFT code at 500 eV (PAW, Γ point, dipole correction) then relaxed it for up to 12 steps, towards 0.12 eV/Å. Atoms tagged 0 stayed where the potentials put them, and those tagged 2 moved as one body. The undoped stacks' and crystalline oxides' values were calculated beforehand in our DFT code, with the same PAW files. A threshold shift is the vacuum step of a blank, which is the same stack with a layer of HfO₂, less this stack's.", "check_against_measurements": {"summary": "This method missed its check against measured shifts twice. At first, against the stack with no layer, only three of La, Al, Y, Mg and Sc had the right sign, where four were asked. The blank was brought in after that, and Ti, Ta, Sr and three lanthanides were tried, the last with Y standing in for them in the melt. Differences between layers were then 0.32 V off (root mean square), where 0.25 was allowed and predicting no change gives 0.44. Against the blank, ten of the 11 shifts were too negative, and two of the three measured as positive weren't reproduced. The most negative shift was about twice the largest reported for it, and for the four new elements with negative measured shifts, differences were no better than predicting none. So the check supports a large change's direction, and not its size. Most measured doses are unknown, and two values are inferred from abstracts. The other elements, and the gap, thickness and energy, are unchecked.", "properties": {"threshold shift": {"bar": "missed, with differences between layers 0.32 V off, where 0.25 was allowed and predicting no change gives 0.44, and two of three measured positive shifts not reproduced", "least_change_taken_as_resolved": "0.75 V"}}}, "limits": "There is no silicon channel, gate metal or fixed charge, and the layer was put at the interface by hand. The potentials have no explicit long-range electrostatics. PET-MAD's energies favour large dipoles more than r²SCAN's do, so it probably exaggerates differences between layers. The slab's free faces can set its gap. The melt's height is fixed by an assumed volume for each oxide, which the added thickness mostly repeats.", "zero_of_the_shifts": "The blank only adds HfO₂ to HfO₂, which should shift nothing, yet its vacuum step lies 0.26 ± 0.05 V from that of the stack with no layer, for an unknown cause. So the zero of these shifts is unsure by about that much, and those from the blank were mostly more negative than the measured ones.", "cells": 123, "threshold_shift_V": {"mean": -0.705, "standard_error": 0.066}, "added_thickness_angstrom": {"mean": 2.873, "standard_error": 0.023}, "slab_gap_r2SCAN_plus_HSE06_opening_eV": {"mean": 3.669, "standard_error": 0.071}, "energy_per_cation_from_crystalline_oxide_eV": {"mean": 0.011, "standard_error": 0.036}, "single_cells_shifts_V": [-0.8, -0.55, -1.27, -1.27, -1.06, -1.49, 0.01, -0.29, -1.39, -1.1, -1.61, -1.14, -1.5, -0.89, 0.26, -0.04, -2.98, -0.32, -0.2, -0.58, -1.8, -0.3, -0.98, -1.09, -0.13, 0.16, -0.7, -1.28, -0.69, -1.45, 0.5, -1.62, -1.23, -1.3, 0.15, -1.5, -0.08, -0.6, -0.29, -0.34, -0.52, -0.13, 0.4, -1.42, -0.18, -0.73, -0.04, -0.48, 0.07, -0.13, -1.49, 0.08, -0.26, -0.1, 0.12, -0.22, 0.2, -2.6, -1.39, -1.27, -1.49, -0.59, -1.39, -1.63, -0.22, -0.89, -1.36, -0.04, -0.77, 0.66, 0.3, -0.61, -0.18, -1.26, -1.56, -1.39, -1.77, -0.59, -0.41, -1.17, -0.47, -0.51, -1.03, 0.65, -1.37, 0.43, -0.96, -0.12, -0.6, -0.69, 0.79, 0.05, -1.79, -0.28, -1.8, -1.27, -0.83, -0.79, -0.45, -0.46, -0.4, -0.14, -2.3, -1.47, -0.14, 0.13, -1.49, -0.66, -1.04, 0.67, 0.39, -1.23, -0.05, -2.11, -1.65, -1.31, -0.5, 0.47, -0.86, -0.95, -0.37, -0.25, -0.69], "report": "Means over 123 cells, each ± its standard error. Learned potentials melted, quenched and relaxed them, and r²SCAN relaxed their middles further.\nLeft out: 4 because the gap was under 0.2 eV; 1 because an atom of the melt reached an outer face.\nThreshold shift from the blank: −0.70 ± 0.07 V. Single cells scatter by 0.73 V, with quartiles of −1.28, −0.61 and −0.14 V.\nThat is a dipole of −0.26 ± 0.02 D for each added cation, counted positive where the hafnia's side is positive.\nFrom the stack with no layer, the shift would be −0.45 ± 0.06 V. The check against measurements didn't settle which zero is better.\nFormal ionic charges on the same atoms, with no electronic screening, would give −5.42 ± 0.56 V from the blank.\nIn 4 of the cells, HSE06 at fixed atoms moves the shift by −0.06 ± 0.01 V. That isn't included.\nNo measured shift was compared for Ga.\nNo measured shift was compared for Po.\nGa: effective coordination number 4.2, with Ga–O bonds of 1.87 Å. Of its oxygens, 30% also bind Si and 59% Hf. Its depths have a standard deviation of 2.4 Å.\nPo: effective coordination number 3.8, with Po–O bonds of 2.09 Å. Of its oxygens, 36% also bind Si and 54% Hf. Its depths have a standard deviation of 2.1 Å.\nAgainst the stack with no layer, Si–O–Si bridges change by −2.5 ± 0.2 a cell, and oxygens on just one Si by +5.2 ± 0.4. Against the blank, whose HfO₂ itself opens about two bridges, they change by −0.5 ± 0.2 and +1.2 ± 0.4.\nCells with an O–O bond: 4.\nThickness added to the stack with no layer: +2.87 ± 0.02 Å. The melt was held 2.82 Å taller, by an assumed 38.8 Å³ for each added cation with its oxygen, so this thickness mostly repeats an input.\nGap of the whole slab: 3.67 ± 0.07 eV, against 5.09 in the blank. It is r²SCAN's mean of 2.74 eV, plus the 0.93 eV that HSE06 adds in 4 of the cells.\nIn r²SCAN the highest filled state lies 92% on O, with 46% in the two unmelted outer layers. In r²SCAN the lowest empty state lies 47% on Po, 47% on O, with 2% in the two unmelted outer layers. A state's shares are as our DFT code divides it among the atoms, and another division would give other shares.\nEnergy to take in a cation from Ga₂O₃ (space group 12, relaxed in r²SCAN in VASP) and PoO₂ (space group 225, relaxed in r²SCAN in VASP): +0.01 ± 0.04 eV. It includes what the fast quench leaves in the glass.\nr²SCAN's root mean square force on the melted atoms was 0.42 eV/Å before it relaxed them. The largest force left in a cell has a median of 0.14 eV/Å, and is at most 1.68.", "run_times": ["melt and quench of 2 cells with the learned potential PET-MAD, 64 runs (167 atoms): 2,151 to 11,276 s each on 4 vCPUs (AMD EPYC, Intel Xeon).", "r²SCAN relaxation in our DFT code, 127 runs (167 atoms): 520 to 3,984 s each on 16 vCPUs (AMD EPYC, Intel Xeon).", "HSE06 single point in our DFT code, 4 runs (167 atoms): 663 to 1,108 s each on 16 vCPUs (AMD EPYC, Intel Xeon)."]}